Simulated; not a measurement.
{"formula": "Fe3IrP2", "space_group": "Pmc2_1", "property": "magnetic ground state among collinear orders", "method": {"name": "r²SCAN", "program": "dft", "known_error": "On metals of V to Ni other than oxides and halides in our tests, it told rightly whether a magnet has a net moment or is an antiferromagnet in 82 of 96, made strong magnets' net moments 14% too large on average, and gave moments to 13 of 22 that have no magnetic order. Its competing phases and elements may have used any of our builds. Put on one zero, their energies agreed within 0.13 meV per atom in nine of ten, but about one magnetic run in fifty ended in another state."}, "notes": ["The moments are spins alone, and a site's is that within a sphere whose radius is about 0.4 of its atom's shortest bond.", "A label such as Fe1 counts that element's sites, in the structure's order.", "The values with spin–orbit coupling rest on a further run, with no atom moved and the spins started along c. All the others leave it out.", "r²SCAN puts the magnetic metals Cr, Fe and Co too low in energy beside many of their compounds, so one that has been made can seem unstable, most of all where that element is among its competing phases.", "Plain r²SCAN's moments in the antiferromagnetic metals that we tested were about right where the measured ones are large, but 1 to 2 μB too high where those are about 2 μB or less. Plain r²SCAN also gives moments, small or large, to many metals that have no magnetic order."], "caution": "Some of these results are doubtful; see the notes after them.", "values": {"magnetic_order": "antiferromagnetic", "kind_of_order_is_decided_in_this_method": true, "net_moment_μB_per_formula_unit": 0.0, "site_moments_μB": {"Fe1": [2.53, -2.53], "Fe2": [1.61, -1.61]}, "with_spin_orbit": {"sizes_of_spin_moments_μB": {"Fe": {"from": 0.01, "to": 2.53}}}, "without_it_on_the_same_k_points": {"sizes_of_spin_moments_μB": {"Fe": {"from": 0.0, "to": 2.53}}}, "list_of_orders": [{"order": "the ground state's order (spins opposed in all of the Fe1–Fe1 pairs at 3.68 Å and all of the Fe2–Fe2 pairs at 3.73 Å)", "energy_meV_per_magnetic_atom": -36}, {"order": "parallel spins", "energy_meV_per_magnetic_atom": 0}, {"order": "spins opposed in all of the Fe1–Fe1 pairs at 3.68 Å and none of the Fe2–Fe2 pairs at 3.73 Å", "energy_meV_per_magnetic_atom": 13.0}]}, "structure": {"cell": {"a": 3.683, "b": 6.557, "c": 5.72}, "sites": [["Fe", "2a", 0, 0.0806, 0], ["Fe", "2a", 0, 0.3178, 0.3916], ["Fe", "2b", 0.5, 0.1851, 0.674], ["Ir", "2b", 0.5, 0.4096, 0.0576], ["P", "2a", 0, 0.3608, 0.772], ["P", "2b", 0.5, 0.122, 0.2986]], "relaxed_in": "r²SCAN", "starting_structure": "a calculated one, made by putting other elements into a structure from the Materials Project or the Crystallography Open Database and relaxing it with the learned potential PET-OMat"}, "ground_state": {"method": "r²SCAN", "program": "dft", "energy_above_hull_meV_per_atom": 129}, "notes_on_the_results": {"notes": ["By their coarse meshes of k-points, the list's energies can be several meV off.", "Spins are parallel out to 3.05 Å, and opposed in all of the Fe1–Fe1 pairs at 3.68 Å and in all of the Fe2–Fe2 pairs at 3.68 Å.", "This is the lowest state found from 53 collinear starts. The list's distances and energies, per magnetic atom, are from rougher runs with fewer k-points, on one structure close to the final one. With the two compared states relaxed and with the full k-points, this state lies 5.0 meV per magnetic atom below parallel spins. The list leaves out further states, from +26 up. The atoms that count as magnetic here are 2/3 of the Fe."]}}